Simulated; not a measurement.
{"material": "amorphous SiO₂/largely crystalline HfO₂ with an oxide layer of 75% Li and 25% Eu", "family": "dipole layers between amorphous silica and largely crystalline hafnia", "design": {"dopant": "Li", "codopant": "Eu", "share": 25}, "added_cations_1e14_per_cm2": {"Eu": 1.81, "Li": 5.44}, "method": "Learned potentials made this structure. NEP89 quenched the two films, and PET-MAD relaxed them, and then, with every mass set to 25 u, melted the middle of the stack at 5000 K, held it at 3200 K for 4.5 ps, cooled it to 1400 K in 9 ps and then to 100 K, and relaxed it. r²SCAN in VASP at 420 eV (PAW, Γ point, dipole correction) then relaxed it for up to 12 steps, towards 0.12 eV/Å. Atoms tagged 0 stayed where the potentials put them, and those tagged 2 moved as one body. A threshold shift is the vacuum step of a blank, which is the same stack with a layer of HfO₂, less this stack's. The learned potential is poor for open 4f shells, so it melted Y in place of Eu, and only the DFT relaxation tells the two apart. There Eu is trivalent, with its 4f electrons held in the core, so their levels are left out of the gap. Our DFT code has no PAW file of Eu, Gd or Yb with 4f in the core, so VASP calculated these cells. The undoped ones are our DFT code's.", "check_against_measurements": "This method missed its check: for six elements, differences between mean shifts were 0.32 V off, where 0.25 was allowed and predicting no change gives 0.44. That supports a large change's direction, and not its size. The other quantities are unchecked. No measured shift was compared for Eu. No measured shift was compared for Li.", "limits": "There is no silicon channel, gate metal or fixed charge, and the layer was put at the interface by hand. The potentials have no explicit long-range electrostatics. PET-MAD's energies favour large dipoles more than r²SCAN's do, so it probably exaggerates differences between layers. The slab's free faces can set its gap. The melt's height is fixed by an assumed volume for each oxide, which the added thickness mostly repeats.", "note": "This is one small glass. Its step scatters from glass to glass by 0.6 to 1.2 V, depending on the layer, so only the mean of many is a prediction. A state's shares are of its weight inside VASP's PAW spheres, and another division would give other shares.", "zero_of_the_shifts": "The blank only adds HfO₂ to HfO₂, which should shift nothing, yet its vacuum step lies 0.26 ± 0.05 V from that of the stack with no layer, for an unknown cause. So the zero of these shifts is unsure by about that much, and those from the blank were mostly more negative than the measured ones.", "threshold_shift_of_all_cells_V": {"mean": -0.708, "standard_error": 0.075, "cells": 128, "mean_from_the_stack_with_no_layer": -0.443}, "r2SCAN": {"vacuum_step_hafnia_less_silica_eV": -0.569, "slab_gap_eV": 4.354, "highest_filled_state_shares": {"Si": 0.0, "O": 0.89, "Hf": 0.03, "Li": 0.0, "Eu": 0.09}, "lowest_empty_state_shares": {"Si": 0.0, "O": 0.14, "Hf": 0.86, "Li": 0.0, "Eu": 0.0}, "threshold_shift_V": -1.284, "largest_force_left_eV_per_angstrom": 0.128, "dopants": {"Eu": {"effective_coordination_number": 4.52, "oxygen_bond_angstrom": 2.283, "share_of_its_oxygens_on_Si": 0.5, "share_of_its_oxygens_on_Hf": 0.6}, "Li": {"effective_coordination_number": 3.46, "oxygen_bond_angstrom": 2.011, "share_of_its_oxygens_on_Si": 0.62, "share_of_its_oxygens_on_Hf": 0.57}}, "Si_O_Si_bridges": 42, "oxygens_on_one_Si": 12, "O_O_bonds": 0}, "structure_from_the_learned_potentials": {"cell_angstrom": [10.5, 10.5, 28.0], "elements": "Si Si Si O O O O O Si O O O O O O O O O Si O Si O O O Si O O O O O Si O Si O O Si Si O Si Si Si O O O Si O O O Si O O Si O Si Si O O O O O O O O Si O O O Si Si O Si Si Hf O O Hf Hf O Hf O O O O O O Hf O Hf O Hf Hf O O Hf Hf O O O O Hf O O Hf O O O O Hf Hf Hf O Hf O O O O O Hf O O O O O Hf O Hf Hf O Hf O O O Hf O Hf O O O O O Hf O O O O O Li Li Eu O O O Li O Li Li Li Eu", "tags": "10100011001001011011010010101011010110001111011001101101000110010101100012212221222112122222121212221112112111221111212111212122111122222121112111111111111111", "positions_angstrom": [[5.347, 8.129, 13.395], [5.356, 6.507, 6.062], [5.397, 1.766, 9.42], [4.18, 5.397, 5.901], [1.628, 4.806, 5.829], [1.114, 8.47, 7.996], [4.447, 2.716, 10.324], [2.853, 2.916, 12.386], [8.049, 5.33, 6.274], [6.78, 2.412, 8.727], [9.776, 9.536, 12.527], [6.089, 2.103, 6.21], [2.906, 4.525, 8.125], [8.386, 6.328, 13.422], [0.042, 10.028, 6.197], [7.83, 3.619, 11.875], [6.785, 8.175, 14.235], [6.75, 5.894, 5.469], [3.516, 5.451, 9.345], [5.451, 9.251, 12.183], [1.043, 8.726, 6.404], [5.682, 8.257, 9.814], [2.514, 9.02, 5.845], [9.442, 9.755, 8.53], [0.283, 1.852, 9.728], [4.476, 9.098, 7.748], [1.976, 9.128, 12.926], [7.927, 3.803, 6.782], [6.486, 5.632, 15.291], [8.487, 1.21, 6.979], [9.082, 4.122, 11.058], [8.559, 5.12, 17.666], [0.017, 8.71, 9.154], [10.125, 4.783, 12.161], [3.513, 2.834, 6.188], [7.467, 6.756, 14.684], [8.856, 0.025, 11.615], [0.571, 7.324, 5.743], [4.574, 1.642, 6.561], [4.758, 7.742, 8.582], [3.89, 2.823, 13.669], [9.93, 0.782, 10.618], [5.72, 0.448, 10.27], [7.984, 0.93, 12.558], [0.358, 5.767, 6.182], [9.991, 3.215, 10.049], [0.835, 8.946, 10.541], [5.62, 6.753, 7.645], [9.351, 6.058, 8.708], [2.632, 4.712, 10.531], [8.586, 5.176, 9.851], [4.083, 9.208, 6.167], [5.024, 5.384, 9.853], [9.971, 5.967, 13.27], [9.804, 0.37, 7.401], [9.676, 7.39, 9.505], [4.896, 7.964, 5.443], [0.142, 5.61, 7.803], [4.504, 1.344, 8.166], [7.817, 9.518, 10.814], [1.836, 2.089, 10.146], [0.369, 1.413, 8.106], [4.37, 0.25, 5.743], [2.917, 3.121, 10.799], [9.456, 5.36, 5.447], [0.35, 7.196, 12.693], [3.315, 7.041, 8.748], [0.622, 8.714, 12.15], [6.203, 9.48, 10.748], [8.207, 6.273, 7.594], [3.06, 4.377, 6.502], [7.349, 2.369, 7.191], [6.649, 5.971, 17.348], [9.986, 5.246, 22.501], [6.49, 8.052, 22.556], [10.024, 6.363, 16.989], [1.24, 9.204, 22.125], [9.988, 10.495, 22.502], [8.237, 3.953, 22.13], [5.378, 3.374, 13.385], [1.238, 7.734, 20.735], [1.237, 5.209, 20.543], [2.987, 5.246, 22.497], [0.186, 9.199, 15.054], [8.661, 10.31, 16.48], [2.988, 1.37, 21.027], [3.11, 3.696, 14.788], [8.24, 9.202, 22.13], [6.485, 2.803, 22.557], [6.487, 1.366, 21.032], [1.238, 3.954, 22.125], [8.236, 2.482, 20.743], [2.912, 1.872, 18.991], [2.989, 6.62, 21.027], [7.034, 0.729, 16.99], [4.746, 10.459, 20.544], [6.474, 7.184, 18.92], [2.989, 8.056, 22.552], [4.744, 5.21, 20.545], [4.738, 3.953, 22.127], [4.724, 1.689, 16.897], [3.267, 4.199, 17.947], [1.265, 8.62, 18.715], [8.239, 7.733, 20.741], [8.343, 7.174, 16.032], [6.144, 4.28, 18.214], [8.237, 5.206, 20.547], [2.836, 6.018, 17.09], [8.103, 3.335, 18.579], [2.07, 8.47, 14.913], [4.741, 7.734, 20.739], [9.986, 1.367, 21.03], [6.419, 0.807, 15.092], [1.254, 2.105, 16.852], [0.924, 4.833, 17.164], [6.573, 1.756, 18.903], [8.237, 10.457, 20.547], [4.483, 0.169, 15.541], [6.488, 5.244, 22.504], [10.178, 7.116, 18.818], [2.815, 6.576, 15.161], [7.94, 2.517, 16.813], [1.236, 10.459, 20.543], [0.023, 0.411, 16.076], [9.991, 8.055, 22.553], [4.73, 8.33, 18.518], [4.742, 9.204, 22.128], [1.236, 2.482, 20.736], [1.374, 3.183, 18.482], [5.581, 9.652, 17.219], [3.08, 9.434, 18.579], [9.972, 2.684, 18.938], [6.49, 6.617, 21.031], [4.739, 2.484, 20.737], [9.987, 6.618, 21.029], [6.489, 10.494, 22.506], [2.99, 10.496, 22.496], [10.061, 1.931, 14.762], [2.986, 2.806, 22.551], [4.732, 6.846, 17.089], [4.68, 2.823, 18.463], [2.924, 6.956, 18.915], [9.988, 2.805, 22.554], [0.499, 10.196, 17.919], [1.315, 7.564, 16.889], [5.05, 6.644, 12.965], [8.667, 9.182, 14.876], [2.402, 0.491, 17.74], [0.959, 3.516, 15.134], [2.542, 10.135, 15.931], [4.255, 8.899, 14.376], [10.425, 5.522, 14.77], [4.315, 5.552, 14.346], [3.887, 1.207, 13.942], [5.506, 5.088, 11.857], [3.576, 10.207, 12.704], [6.667, 5.26, 9.159], [7.417, 2.472, 13.794]]}, "structure_after_r2SCAN": {"cell_angstrom": [10.5, 10.5, 28.0], "elements": "Si Si Si O O O O O Si O O O O O O O O O Si O Si O O O Si O O O O O Si O Si O O Si Si O Si Si Si O O O Si O O O Si O O Si O Si Si O O O O O O O O Si O O O Si Si O Si Si Hf O O Hf Hf O Hf O O O O O O Hf O Hf O Hf Hf O O Hf Hf O O O O Hf O O Hf O O O O Hf Hf Hf O Hf O O O O O Hf O O O O O Hf O Hf Hf O Hf O O O Hf O Hf O O O O O Hf O O O O O Li Li Eu O O O Li O Li Li Li Eu", "tags": "10100011001001011011010010101011010110001111011001101101000110010101100012212221222112122222121212221112112111221111212111212122111122222121112111111111111111", "positions_angstrom": [[5.422, 8.184, 13.32], [5.356, 6.507, 6.062], [5.402, 1.78, 9.414], [4.18, 5.397, 5.901], [1.628, 4.806, 5.829], [1.114, 8.47, 7.996], [4.447, 2.712, 10.335], [2.89, 3.024, 12.43], [8.049, 5.33, 6.274], [6.78, 2.412, 8.727], [9.838, 9.605, 12.475], [6.089, 2.103, 6.21], [2.906, 4.525, 8.125], [8.574, 6.546, 13.202], [0.042, 10.028, 6.197], [8.067, 3.661, 11.928], [6.884, 8.262, 14.098], [6.75, 5.894, 5.469], [3.518, 5.454, 9.342], [5.468, 9.3, 12.109], [1.043, 8.726, 6.404], [5.744, 8.251, 9.77], [2.514, 9.02, 5.845], [9.442, 9.755, 8.53], [0.316, 1.882, 9.711], [4.476, 9.098, 7.748], [2.105, 9.347, 12.8], [7.927, 3.803, 6.782], [6.752, 5.694, 15.096], [8.487, 1.21, 6.979], [9.218, 4.193, 11.011], [8.758, 5.248, 17.428], [0.017, 8.71, 9.154], [10.312, 4.962, 11.987], [3.513, 2.834, 6.188], [7.657, 6.883, 14.492], [8.868, 0.076, 11.592], [0.571, 7.324, 5.743], [4.574, 1.642, 6.561], [4.758, 7.742, 8.582], [4.095, 2.932, 13.595], [9.908, 0.858, 10.584], [5.743, 0.443, 10.213], [7.984, 0.954, 12.537], [0.358, 5.767, 6.182], [10.093, 3.295, 9.972], [0.873, 9.032, 10.483], [5.62, 6.753, 7.645], [9.351, 6.058, 8.708], [2.634, 4.725, 10.524], [8.577, 5.188, 9.835], [4.083, 9.208, 6.167], [5.035, 5.409, 9.834], [10.142, 6.123, 13.113], [9.804, 0.37, 7.401], [9.692, 7.385, 9.513], [4.896, 7.964, 5.443], [0.142, 5.61, 7.803], [4.504, 1.344, 8.166], [7.86, 9.533, 10.787], [1.858, 2.084, 10.194], [0.369, 1.413, 8.106], [4.37, 0.25, 5.743], [2.93, 3.142, 10.82], [9.456, 5.36, 5.447], [0.596, 7.34, 12.646], [3.315, 7.041, 8.748], [0.734, 8.874, 12.098], [6.25, 9.496, 10.697], [8.207, 6.273, 7.594], [3.06, 4.377, 6.502], [7.349, 2.369, 7.191], [6.839, 6.098, 17.136], [10.19, 5.486, 22.245], [6.693, 8.293, 22.3], [10.212, 6.503, 16.781], [1.444, 9.444, 21.869], [10.192, 10.736, 22.246], [8.441, 4.194, 21.874], [5.533, 3.515, 13.2], [1.442, 7.974, 20.479], [1.44, 5.45, 20.287], [3.191, 5.486, 22.241], [0.325, 9.244, 14.891], [8.882, 10.491, 16.291], [3.192, 1.61, 20.771], [3.421, 3.828, 14.764], [8.444, 9.443, 21.874], [6.689, 3.044, 22.301], [6.691, 1.607, 20.776], [1.441, 4.194, 21.869], [8.439, 2.723, 20.487], [3.102, 2.045, 18.756], [3.193, 6.86, 20.771], [7.217, 0.793, 16.826], [4.95, 10.7, 20.288], [6.673, 7.343, 18.673], [3.193, 8.296, 22.296], [4.947, 5.45, 20.289], [4.942, 4.194, 21.871], [4.878, 1.798, 16.719], [3.46, 4.349, 17.757], [1.473, 8.772, 18.468], [8.442, 7.973, 20.485], [8.541, 7.333, 15.825], [6.348, 4.416, 17.991], [8.441, 5.447, 20.291], [3.013, 6.128, 16.874], [8.3, 3.453, 18.274], [2.21, 8.563, 14.743], [4.944, 7.974, 20.483], [10.19, 1.608, 20.774], [6.548, 0.827, 14.977], [1.444, 2.25, 16.612], [1.119, 4.983, 16.96], [6.778, 1.916, 18.659], [8.441, 10.698, 20.291], [4.623, 0.254, 15.434], [6.691, 5.484, 22.248], [10.371, 7.288, 18.586], [2.944, 6.651, 14.959], [8.057, 2.639, 16.507], [1.44, 10.699, 20.287], [0.274, 0.504, 15.85], [10.195, 8.296, 22.297], [4.906, 8.421, 18.287], [4.946, 9.444, 21.872], [1.44, 2.723, 20.48], [1.565, 3.331, 18.225], [5.775, 9.758, 17.039], [3.288, 9.577, 18.294], [10.158, 2.805, 18.667], [6.693, 6.858, 20.775], [4.942, 2.725, 20.481], [10.191, 6.859, 20.772], [6.692, 10.734, 22.25], [3.193, 10.737, 22.239], [10.271, 1.987, 14.522], [3.19, 3.046, 22.295], [4.928, 6.938, 16.852], [4.868, 2.98, 18.236], [3.136, 7.116, 18.677], [10.192, 3.046, 22.298], [0.686, 10.336, 17.708], [1.518, 7.688, 16.682], [5.137, 6.706, 12.863], [8.835, 9.294, 14.74], [2.562, 0.664, 17.539], [1.186, 3.631, 14.814], [2.612, 10.307, 15.693], [4.36, 8.963, 14.32], [10.536, 5.635, 14.614], [4.473, 5.58, 14.226], [4.102, 1.316, 13.827], [5.577, 5.11, 11.816], [3.73, 10.354, 12.581], [6.672, 5.663, 9.108], [7.635, 2.581, 13.86]]}, "run_times": ["melt and quench of 2 cells with the learned potential PET-MAD, 64 runs (158 atoms): 2,385 to 8,023 s each on 4 vCPUs (AMD EPYC, Intel Xeon).", "r²SCAN relaxation in VASP, 128 runs (158 atoms): 841 to 3,343 s each on 16 vCPUs (AMD EPYC, Intel Xeon).", "HSE06 single point in VASP, 4 runs (158 atoms): 1,158 to 1,667 s each on 16 vCPUs (AMD EPYC, Intel Xeon)."]}